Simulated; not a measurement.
{"formula": "Rh2S3", "space_group": "Pbcn", "property": "the gap in a hybrid made for molecules, with unscreened exchange at long range", "method": {"name": "a long-range corrected hybrid, starting from the crystal as relaxed in r²SCAN", "program": "dft", "settings": {"hybrid": "LC-wPBE"}, "run_in": "LC-ωPBE", "as_run": ["The DFT code calculated the crystal as relaxed in r²SCAN, with no atom moved, in LC-ωPBE, which has no exact exchange at short range and 100% at long range, on PBE."], "in_general": "CAM-B3LYP (Yanai et al., 2004) and LC-ωPBE (Vydrov and Scuseria, 2006) lack a crystal's screening. Spin–orbit coupling and zero-point motion are left out. Allowing for those, in our tests CAM-B3LYP's gaps were 1 to 3 eV too wide in semiconductors and main-group oxides, and LC-ωPBE's 4 to 5, reaching 5 and 7 with partly filled d shells. CAM-B3LYP was within about 1 eV in alkali halides and alkaline-earth fluorides. The DFT code gives the levels and the moments. Our own scripts find the band edges, taking levels between the k-mesh's points from a like hybrid of shorter range."}, "notes": ["The DFT code calculated the crystal as relaxed in r²SCAN, with no atom moved, in LC-ωPBE, which has no exact exchange at short range and 100% at long range, on PBE."], "structure": {"cell": {"a": 8.513, "b": 6.005, "c": 6.163}, "sites": [["Rh", "8d", 0.1064, 0.2487, 0.0327], ["S", "4c", 0, 0.548, 0.25], ["S", "8d", 0.1515, 0.1092, 0.3935]], "relaxed_in": "r²SCAN", "starting_structure": "a measured one from the Crystallography Open Database"}, "values": {"band_gap_by_LC-ωPBE_in_eV": 5.43}, "notes_on_the_results": {"notes": ["Band gap (LC-ωPBE): 5.43 eV, direct, at Γ. r²SCAN's own gap is 0.46 eV, and direct."]}, "run_times": {"this_calculation": ["LC-ωPBE single point (20 atoms, 64 k-points): 3.7 min on 16 vCPUs (Intel Xeon).", "The DFT code, double-range-separated hybrid single point with band energies (20 atoms, 64 k-points, bands at 1 k-point): 2.5 min on 16 vCPUs (AMD EPYC).", "Together these used 99 vCPU-minutes."]}}